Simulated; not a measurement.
{"material": "amorphous La₉₀Hf₁₀ oxide", "family": "amorphous high-κ oxides", "design": {"base": "La", "second": "Hf", "second_percent": 10, "third": null, "third_percent": 0, "fourth": null, "fourth_percent": 0, "nitrogen": 0}, "nominal_atomic_percent": {"Hf": 3.92, "La": 35.29, "O": 60.78}, "method": "One cell of this glass, which learned potentials quenched from the melt and DFT then relaxed. One cell's values scatter about the glass's. Springs kept the hot anions from pairing. So fast a quench leaves more disorder than a real glass has, and the composition may really crystallise or unmix. VASP then calculated the cells in r²SCAN+rVV10 at one k-point, without spin. A cell counts as relaxed if no force is over 0.15 eV/Å. A learned potential proposes how the ions follow a strain or a field, and directions in which it slides are pinned. That can leave one cell's modulus a fifth too high. The moduli are Voigt's averages, an upper bound. Neighbours are counted within 1.32 times the cation's usual distance to its three nearest anions, and their means are over the cations. The mean bond length averages each kind of bond's median. The formation energy is from the elements' crystals and molecules, whose runs had their own cutoff and k-meshes, with no correction. The electrons' responses are plain r²SCAN's. The spectrum is of independent electrons on a finer mesh, with the empty bands raised by HSE06's shift. Tauc's line is fitted where α is 30,000 to 200,000 per cm, and no gap is given where it ends well below the cells' lowest transitions. The index is at 633 nm, from ε∞ in a finite field, with that spectrum's dispersion.", "check_against_measurements": {"summary": "Against measurements on dense films and bulk glasses of oxides and oxynitrides, this method's mean error, and its root-mean-square error in a change, were: density 1% low and 5% (45 cases); Young's modulus 18% low and 21% (29 cases); index 1% high and 3% (34 cases); dielectric constant κ 3% low and 37% (76 cases); Tauc gap 13% low and 23% (31 cases, and 1 with no value). Over amorphous materials of all sorts, they were 1% high and 2% for 50 bond lengths, and 1% high and 13% for 53 coordination numbers. No formation energy or thermal conductivity was compared.", "properties": {"density": {"bar": "met", "least_change_taken_as_resolved": "12%"}, "Young's modulus": {"bar": "missed, with an error in a change of 21% (23% among films), against a bar of 11% and 64% for predicting no change", "least_change_taken_as_resolved": "26%"}, "refractive index": {"bar": "missed, with an error in a change of 4.1% among films, against a bar of 3.5% and 19% for predicting no change", "least_change_taken_as_resolved": "7%"}, "dielectric constant κ": {"bar": "missed, with an error in a change of 37% (45% among films), against a bar of 15% and 90% for predicting no change", "least_change_taken_as_resolved": "57%"}, "Tauc gap": {"bar": "missed, with an error in a change of 23%, against a bar of 9% and 39% for predicting no change", "least_change_taken_as_resolved": "26%"}, "mean bond length": {"bar": "missed, with an error in a change of 2.7% among films, against a bar of 2% and 22% for predicting no change", "least_change_taken_as_resolved": "4%"}, "mean coordination number": {"bar": "missed, with an error in a change of 13% (15% among films), against a bar of 10% and 69% for predicting no change", "least_change_taken_as_resolved": "17%"}}}, "known_limit": "In the comparison with measurements, five of nine films with much La or Zr had a calculated κ of 1.6 to 1.8 times the measured one, though two of LaLuO₃ had a third too little. So a rise in κ that comes from adding either may not be real.", "atoms_in_the_cell": {"Hf": 4, "La": 36, "O": 62}, "density_g_per_cm3": 6.473, "youngs_modulus_gpa": 69.46, "mean_coordination": 6.4, "mean_bond_length_angstrom": 2.408, "formation_energy_ev_per_atom": -3.66, "static_dielectric_constant": 25.026, "refractive_index": 2.079, "tauc_gap_ev": 4.841, "bulk_modulus_gpa": 67.034, "shear_modulus_gpa": 26.166, "electronic_dielectric_constant": 4.184, "hse06_gap_between_levels_at_gamma_ev": 4.667, "failures": [], "structure_from_the_learned_potential": {"cubic_cell_side_angstrom": 12.072, "positions_angstrom": {"Hf": [[8.043, 11.443, 2.332], [9.91, 0.277, 7.961], [8.008, 4.795, 10.56], [0.484, 6.415, 8.512]], "La": [[4.689, 9.063, 11.839], [4.147, 3.735, 6.02], [10.364, 4.692, 2.816], [4.776, 0.413, 1.432], [0.574, 4.148, 5.183], [3.586, 4.785, 9.659], [6.965, 5.928, 3.521], [5.188, 5.508, 0.452], [4.295, 11.102, 8.587], [7.872, 9.49, 5.915], [10.449, 10.756, 11.99], [0.712, 4.402, 12.055], [8.853, 2.083, 4.928], [8.19, 7.881, 0.504], [2.365, 0.406, 5.092], [1.827, 0.371, 11.424], [2.179, 6.484, 2.774], [7.144, 11.466, 10.741], [10.902, 8.081, 2.389], [11.859, 1.607, 2.258], [10.894, 7.114, 5.736], [3.355, 3.278, 2.402], [10.999, 10.997, 4.695], [5.311, 9.146, 3.234], [1.948, 10.193, 2.436], [10.103, 2.092, 10.919], [6.586, 2.6, 8.44], [9.694, 8.402, 9.343], [7.562, 2.736, 1.266], [3.276, 7.5, 6.169], [0.905, 10.075, 7.976], [1.462, 2.112, 8.323], [10.045, 4.094, 7.878], [6.113, 7.213, 8.938], [5.778, 0.564, 4.959], [0.993, 8.009, 11.596]], "O": [[5.243, 2.728, 0.999], [4.071, 1.985, 4.25], [6.294, 2.589, 6.054], [5.841, 4.694, 10.243], [3.129, 9.231, 7.694], [10.492, 3.251, 1.012], [4.001, 11.209, 3.282], [8.232, 3.833, 3.365], [0.331, 6.46, 1.162], [9.156, 0.161, 9.778], [6.349, 7.837, 4.862], [6.361, 10.572, 1.18], [9.76, 8.887, 4.877], [2.838, 8.357, 1.125], [1.397, 5.916, 10.252], [4.962, 5.143, 2.863], [10.703, 8.349, 11.989], [6.067, 7.591, 1.494], [0.475, 11.688, 6.349], [2.664, 5.275, 4.862], [11.235, 1.677, 8.616], [9.628, 0.327, 3.28], [8.543, 9.687, 11.009], [4.202, 11.772, 6.343], [7.014, 10.653, 4.016], [1.713, 2.818, 10.542], [0.994, 7.392, 6.839], [10.628, 6.511, 8.106], [9.129, 11.757, 6.126], [9.322, 9.882, 1.85], [0.288, 9.223, 3.644], [6.849, 1.025, 2.819], [0.551, 4.506, 7.727], [4.044, 11.382, 11.506], [7.928, 8.302, 7.839], [10.592, 10.397, 8.196], [2.866, 4.946, 0.706], [3.218, 8.284, 3.964], [0.183, 8.293, 9.413], [7.954, 6.892, 10.463], [5.706, 9.509, 9.797], [10.031, 4.396, 10.318], [7.551, 5.08, 0.541], [9.024, 6.7, 2.571], [8.521, 0.357, 0.555], [4.502, 7.033, 10.755], [8.866, 2.055, 7.371], [0.722, 11.967, 3.48], [0.968, 3.713, 2.577], [2.027, 11.901, 9.072], [7.886, 4.657, 8.515], [2.47, 1.183, 1.437], [4.28, 5.928, 7.666], [0.799, 10.313, 0.294], [7.829, 2.738, 10.875], [11.655, 0.767, 0.001], [10.959, 2.666, 4.23], [11.997, 6.257, 3.897], [1.998, 2.517, 6.047], [3.954, 3.008, 8.214], [6.192, 0.379, 8.878], [10.207, 4.927, 5.637]]}}, "structure_relaxed_by_dft": {"cubic_cell_side_angstrom": 11.982, "positions_angstrom": {"Hf": [[7.985, 11.342, 2.302], [10.029, 0.26, 7.754], [7.984, 4.746, 10.52], [0.555, 6.402, 8.4]], "La": [[4.715, 8.993, 11.678], [4.127, 3.738, 6.003], [10.274, 4.701, 2.743], [4.752, 0.397, 1.422], [0.564, 4.196, 5.166], [3.519, 4.643, 9.643], [6.896, 5.864, 3.663], [5.176, 5.47, 0.464], [4.261, 11.031, 8.52], [7.76, 9.514, 6.058], [10.412, 10.653, 11.873], [0.666, 4.328, 11.942], [8.816, 2.196, 4.944], [8.126, 7.816, 0.542], [2.459, 0.45, 5.038], [1.835, 0.357, 11.314], [2.171, 6.405, 2.733], [7.199, 11.405, 10.574], [10.824, 8.037, 2.399], [11.775, 1.58, 2.28], [10.663, 7.106, 5.726], [3.344, 3.25, 2.381], [10.771, 10.938, 4.678], [5.266, 9.063, 3.228], [1.915, 10.1, 2.484], [10.044, 2.011, 10.824], [6.548, 2.598, 8.393], [9.616, 8.311, 9.271], [7.539, 2.692, 1.271], [3.358, 7.468, 6.058], [0.829, 9.939, 7.751], [1.378, 2.045, 8.207], [10.011, 4.082, 7.887], [6.097, 6.996, 8.811], [5.887, 0.597, 4.984], [1.034, 7.939, 11.512]], "O": [[5.207, 2.709, 0.977], [4.092, 1.905, 4.202], [6.327, 2.692, 5.983], [5.806, 4.624, 10.178], [3.054, 9.288, 7.453], [10.38, 3.178, 1.024], [3.957, 11.099, 3.247], [8.141, 3.84, 3.347], [0.314, 6.386, 1.159], [9.399, 11.921, 9.677], [5.998, 7.77, 5.026], [6.361, 10.481, 1.16], [9.518, 8.854, 4.85], [2.865, 8.315, 1.099], [1.383, 5.87, 10.172], [4.932, 5.114, 2.886], [10.642, 8.257, 11.878], [6.007, 7.536, 1.487], [11.855, 0.021, 6.663], [2.666, 5.26, 4.806], [11.128, 1.851, 8.68], [9.554, 0.388, 3.253], [8.44, 9.567, 10.947], [4.256, 11.743, 6.276], [6.998, 10.537, 3.987], [1.741, 2.771, 10.454], [0.979, 7.392, 6.723], [10.614, 6.451, 8.091], [8.89, 11.748, 6.066], [9.331, 9.85, 1.867], [0.206, 9.182, 3.741], [6.779, 1.0, 2.781], [0.621, 4.486, 7.659], [4.048, 11.312, 11.346], [7.949, 7.985, 7.688], [10.333, 10.055, 7.778], [2.869, 4.885, 0.643], [3.108, 8.266, 3.893], [0.263, 8.314, 9.308], [7.866, 6.825, 10.423], [5.672, 9.414, 9.588], [9.984, 4.384, 10.324], [7.556, 5.025, 0.567], [8.91, 6.698, 2.656], [8.474, 0.367, 0.524], [4.456, 6.958, 10.653], [8.888, 2.038, 7.343], [0.709, 11.882, 3.623], [0.985, 3.712, 2.514], [1.938, 11.733, 8.939], [7.828, 4.674, 8.477], [2.439, 1.124, 1.462], [4.217, 5.799, 7.587], [0.806, 10.225, 0.335], [7.765, 2.66, 10.722], [11.616, 0.765, 0.028], [10.898, 2.745, 4.174], [11.867, 6.226, 3.891], [2.001, 2.516, 5.947], [3.963, 2.9, 8.163], [6.252, 0.324, 8.691], [10.029, 4.899, 5.638]]}}, "run_times": ["melt and quench on the learned potential PET-MAD-S 1.6 (with VASP's single points, to correct its pressure), 6 runs (102 atoms): 10,028 to 26,637 s each on 4 vCPUs (AMD EPYC, Intel Xeon).", "r²SCAN+rVV10 relaxation in VASP, 6 runs (102 atoms): 509 to 2,865 s each on 16 vCPUs (AMD EPYC, Intel Xeon).", "r²SCAN response to a field in VASP, 4 runs (102 atoms): 3,051 to 8,748 s each on 16 vCPUs (AMD EPYC, Intel Xeon).", "r²SCAN+rVV10 force constants in VASP, 4 runs (102 atoms): 1,231 to 3,562 s each on 16 vCPUs (AMD EPYC, Intel Xeon).", "r²SCAN+rVV10 elastic constants in VASP, 6 runs (102 atoms): 2,759 to 6,275 s each on 16 vCPUs (AMD EPYC, Intel Xeon).", "HSE06 levels in VASP, 4 runs (102 atoms): 638 to 1,429 s each on 16 vCPUs (AMD EPYC, Intel Xeon).", "r²SCAN optical spectrum in VASP, 4 runs (102 atoms): 1,620 to 2,307 s each on 16 vCPUs (AMD EPYC, Intel Xeon).", "r²SCAN response to a field in VASP (again, by damped steps, as the Born charges had missed their sum rule) (102 atoms): 3,422 s on 16 vCPUs (Intel Xeon)."]}